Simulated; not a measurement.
{"subject": "Segregation of B as an interstitial to the coincidence interface of NiAl(110) with O-terminated α-quartz SiO2(0001)", "series": ["Guests as interstitials at the coincidence interface of NiAl(110) with O-terminated α-quartz SiO2(0001), in which the guest changes", "B as an interstitial at the interfaces of NiAl (CsCl type), in which the other material or the faces that meet changes"], "method": "Plane-wave PAW r²SCAN, at a cutoff of 540 eV, with no spin–orbit coupling, zero-point energy or entropy. The periodic cell has 320 sites and one guest for every 1.74 nm² of the interface, 8.6 Å from its images. Its size is fixed, and its second interface, whose atoms are held, is 12.1 Å away across the NiAl. The learned potential PET-MAD proposed forms at the interface from 66 starts, and from more in a second search. r²SCAN relaxed 7 of those forms, mostly the likeliest to be lowest. The perfect crystal, in a cell of 128 sites, was searched likewise. The potential also started the guest on the host's sites, with that atom pushed into a hole or onto the face, and in further holes. Forms that DFT found lower from those are included. Throughout, the perfect crystal included, the guest is an added atom. It may prefer another sort of site, which isn't compared here. A guest beside a vacancy wasn't tried, and a large one may lie lower there. Nor was it tried on the sites of the SiO2 or inside that, where it may lie lower. Relaxations ran to 0.015 eV/Å, looser than the program's default, on 2 k-points with a Gaussian smearing of 0.25 eV. Each energy is a single point on 14 k-points, at a smearing of 0.15 eV, with a search for lower electronic states, extrapolated to no smearing. In those the program solves a few k-points and interpolates to the rest, which isn't its default, and the search's trials take a coarser mesh. The other cells' meshes are about as dense. The other methods are such single points on r²SCAN's lowest structures, scaled to their own volume of NiAl: PBEsol (510 eV, lengths × 0.9993) and RPBE (510 eV, lengths × 1.0186). Neighbours are an element's atoms up to 1.25 times as far as its nearest. A Bader charge is left out where the program warned that the basins are ill-defined. A segregation energy is a form's energy less that of the guest's lowest form in the perfect crystal, so a negative one means that the interface binds it. Whether the guest would dissolve or precipitate isn't tested.", "known_errors": "In our tests on 6 cases at interfaces, twice the area moved the lowest segregation energy by 0.04 eV on average (8% of the mean size, and at most 0.11 eV), and the change in the work of separation by 0.07 eV on average (8% of the mean size, and at most 0.18 eV). Harder searches on other potentials found a form over 0.05 eV lower, in the bulk or at the interface, in none of 20 random cases, and on the faces in 4 of 20. None of those tests had a compound wire or SiO2. An added guest in a conducting compound has many forms. ", "lab_check": "Too few measurements could be compared to pass or fail our segregation energies at interfaces. Against the only one, a loosely measured enthalpy at Al's interface with Al₂O₃, r²SCAN bound the guest too weakly, by 57% of the measured size.", "clean_interface": {"method": "r²SCAN", "surface_cells_of_wire_and_partner": [15, 8], "angle_between_their_shortest_lattice_vectors_deg": 30.0, "wire_strain_percent": 0, "partner_principal_strains_percent": [2.9, 0.8], "wire_thickness_A": 12.1, "partner_thickness_A": 10.9, "wire_atoms_in_a_full_layer": 30, "wire_atoms_added_at_the_interface": 4, "wires_outer_layers": [{"atoms": 5, "spacing_from_the_partners_first_layer_A": 0.46}, {"atoms": 29, "spacing_from_the_partners_first_layer_A": 2.39}], "pairs_across_the_interface": {"Al-O": {"shortest_A": 1.72, "within_2.24_A": {"pairs_per_nm2": 14.4, "mean_A": 1.88}}, "Al-Si": {"shortest_A": 2.82}, "Ni-O": {"shortest_A": 2.18, "within_2.28_A": {"pairs_per_nm2": 1.1, "mean_A": 2.21}}, "Ni-Si": {"shortest_A": 3.21}}, "work_of_separation_J_m2": 5.68, "parted_face": "The faces keep the interface's own arrangement or number of atoms, so they aren't both perfect.", "work_of_adhesion_against_a_perfect_face_J_m2": 5.0, "work_of_parting_one_layer_within_the_wire_J_m2": 3.37, "bonds_that_the_partners_bare_face_formed_A": {"O-O": [1.44, 1.61, 1.61, 1.61, 1.61, 1.62, 1.62]}, "partner": "Every layer of it has distorted, by 0.31 to 1.19 Å.", "found_by": "learned potentials' searches over translations and the number of the wire's formula units, with the lowest forms relaxed in r²SCAN. The orientation and termination were chosen, and the interface was kept sharp.", "antisites": "The clean interface already has Ni on sites of the crystal's Al (1.3 to 1.6 Å from the plane). Sites here are named by their atoms in the clean cell. So a guest or vacancy in such an atom's place is really on the other sublattice, and its binding includes that antisite's removal, while the other element in its place restores the crystal's order."}, "doubts": ["Some of these results are doubtful; see the notes after them."], "in_the_perfect_crystal": [{"form": "interstitial", "r²SCAN": {"nearest_site_of_the_clean_cell_A": 1.43, "guest_to_neighbours_A": {"Ni": [1.79, 1.79], "Al": [2.13, 2.13, 2.13, 2.13]}, "guest_Voronoi_volume_A3": 8.1, "largest_move_of_the_host_A": 0.36, "guest_Bader_charge_e": -1.79}}], "at_the_interface": [{"form": "interstitial, 0.5 Å from the plane, towards the SiO2", "such_places_per_nm2": 0.57, "r²SCAN": {"nearest_site_of_the_clean_cell_A": 1.32, "guest_to_neighbours_A": {"O": [1.36, 1.45]}, "guest_Voronoi_volume_A3": 10.5, "largest_move_of_the_host_A": 0.99, "guest_Bader_charge_e": 1.37, "segregation_energy_eV": -3.45}}, {"form": "interstitial, on the plane", "such_places_per_nm2": 0.57, "r²SCAN": {"nearest_site_of_the_clean_cell_A": 1.77, "guest_to_neighbours_A": {"O": [1.33]}, "guest_Voronoi_volume_A3": 10.8, "largest_move_of_the_host_A": 1.11, "guest_Bader_charge_e": 0.68, "segregation_energy_eV": -3.26}}, {"form": "interstitial, 1.9 Å from the plane", "such_places_per_nm2": 0.57, "r²SCAN": {"nearest_site_of_the_clean_cell_A": 1.02, "guest_to_neighbours_A": {"Ni": [1.95, 2.03, 2.06, 2.18, 2.23], "Al": [2.21, 2.38, 2.64]}, "guest_Voronoi_volume_A3": 9.5, "largest_move_of_the_host_A": 1.29, "guest_Bader_charge_e": -0.86, "segregation_energy_eV": -2.97}}, {"form": "interstitial, on the plane", "such_places_per_nm2": 0.57, "r²SCAN": {"nearest_site_of_the_clean_cell_A": 1.23, "guest_to_neighbours_A": {"O": [1.34]}, "guest_Voronoi_volume_A3": 11.5, "largest_move_of_the_host_A": 0.87, "guest_Bader_charge_e": 0.55, "segregation_energy_eV": -2.86}}, {"form": "interstitial, 0.7 Å from the plane", "such_places_per_nm2": 0.57, "r²SCAN": {"nearest_site_of_the_clean_cell_A": 1.42, "guest_to_neighbours_A": {"Ni": [1.78, 1.94, 1.99], "Al": [2.06, 2.38]}, "guest_Voronoi_volume_A3": 11.4, "largest_move_of_the_host_A": 0.4, "guest_Bader_charge_e": -0.73, "segregation_energy_eV": -2.71}}, {"form": "interstitial, 1.1 Å from the plane", "such_places_per_nm2": 0.57, "r²SCAN": {"nearest_site_of_the_clean_cell_A": 1.29, "guest_to_neighbours_A": {"Ni": [1.85, 1.87, 1.93, 1.94], "Al": [2.29, 2.44]}, "guest_Voronoi_volume_A3": 10.1, "largest_move_of_the_host_A": 1.46, "guest_Bader_charge_e": -0.43, "segregation_energy_eV": -2.68}}], "lowest_form": {"segregation_energy_eV": {"r²SCAN": -3.45, "PBEsol": -3.21, "RPBE": -3.16}, "agreement": "The methods agree on the sign. In r²SCAN, PBEsol and RPBE the interface binds the guest. They span 0.29 eV, or 8% of the largest."}, "cohesion": {"method": "The cell is parted between its two materials by 13 Å of vacuum, with a dipole correction, and relaxed. The change in the work of separation is the guest's energy on the faces less that in its lowest form at the interface (Rice and Wang's measure), so a positive one strengthens it and a negative one embrittles it. This is ideal brittle parting, with no plasticity, and it matters only as far as the guest gathers there. r²SCAN relaxed 8 of the potential's forms on the faces. The two materials stay joined at the cell's second interface.", "lab_check": "This sort missed its lab check, of the sign of a guest's effect on adhesion. With the guest in the lowest form that counted on either face, r²SCAN (in some cases r²SCAN+rVV10) had the right sign in 12 of 13 cases where it lowers a measured adhesion, and in 6 of 11 where it raises one (3 of 11 before we found values on oxides' faces unsound, and stopped counting them). With the guest kept on the wire's face those were 9 of 13 and 9 of 11. Most of the measurements are loose, and a bare face can be far more reactive than a real one.", "doubts": ["The bare oxygen-rich face is far more reactive than a real one, and the lowest way of pairing its oxygens wasn't searched for.", "Some of these results are doubtful; see the notes after them."], "with_the_guest_on_the_face_of_the_wire": {"form": "added, 1.4 Å beneath the outermost plane of the face of NiAl, though open to the vacuum, near a site of Al, whose atom it has pushed out", "r²SCAN": {"site_without_the_guest": {"neighbours": "4 Ni at a mean 2.41 Å and 2 Al at a mean 3.01 Å"}, "guest_to_the_pushed_atom_A": 4.91, "guest_off_that_site_A": 0.98, "guest_to_neighbours_A": {"Ni": [1.86, 1.88, 1.94, 2.0], "Al": [2.42, 2.42]}, "largest_move_of_the_host_but_for_the_pushed_atom_A": 2.01, "guest_Bader_charge_e": -0.45, "change_in_work_function_eV": 0.0, "segregation_energy_eV": -3.25}}, "with_the_guest_on_the_face_of_the_other_material": "No value is given. That parting may be the easier one.", "notes_on_the_results": {"doubts": ["In a form that counts on the faces, the pushed Al atom lies 4.9 Å from the guest. So they're nearly two separate defects, which may gain more by parting further than was allowed.", "In r²SCAN, PBEsol and RPBE, on the faces, the cell without the guest is magnetic, and the guest can change its moments.", "The clean NiAl parts more easily within itself, so this isn't where the joint would break, and its own atoms may also gain by staying on the other face.", "So its faces are metastable, and the value of a guest that disturbs them is unsure by up to about 1.0 eV."]}}, "structure": {"about": "The lowest form at the interface, relaxed in r²SCAN, in Å, from the guest outwards. The interface is normal to z.", "cell": [[8.591, 0.0, 0.0], [0.0, 20.248, 0.0], [-0.206, -1.118, 22.998]], "atoms": "B 0.00 0.00 0.00; O -0.78 0.03 1.11; O 1.20 -0.78 0.22; Ni -0.14 0.85 -1.78; Al 1.33 -1.10 -1.74; Al -1.55 -1.13 -1.87; Si -2.09 0.88 1.55; Si 2.05 -1.44 1.48; O -3.14 1.07 0.37; O 1.14 -1.55 2.79; O -1.49 2.26 2.15; Ni 2.80 1.02 -1.92; O 0.91 3.45 0.32; Al 1.20 2.99 -1.57; O -1.04 -2.85 1.94; Ni -3.00 0.97 -1.84; O 3.27 -0.29 1.77; Ni -0.08 -3.13 -2.05; Al 3.69 1.05 0.25; Ni -1.52 3.00 -1.91; O -2.85 0.05 2.72; O 2.61 -2.82 1.05; O 1.08 2.65 2.79; Ni -0.14 -1.02 -3.89; Si -0.14 -2.45 3.22; Al 1.27 1.00 -3.79; O 3.15 2.37 1.21; Si 1.94 3.31 1.59; Al -0.75 4.12 -0.03; Si -0.42 2.49 3.36; Al -1.57 1.05 -3.77; O -0.40 1.17 4.30; Ni 2.73 -3.07 -2.07; O -3.34 -3.08 0.73; Al 4.11 -1.03 -1.89; O -0.89 -1.52 4.31; Si -2.16 -3.89 1.41; Ni -3.14 -3.02 -2.00; Ni 2.70 -1.01 -3.88; Ni -0.09 3.05 -3.85; Ni -3.01 -1.01 -3.86; Al 1.28 -3.04 -3.95; Al -1.61 -3.05 -3.88; Si -0.62 -0.17 5.16; O -1.55 -4.98 0.34; Al 3.76 -3.64 0.03; Si 4.21 -0.12 3.18; O -1.38 5.09 1.21; O 0.33 -3.86 3.86; Al 4.22 3.06 -1.83; Ni -0.14 5.14 -2.03; Al 1.43 -5.12 -1.55; Ni 2.71 3.01 -3.79; Al -1.79 -5.00 -1.65; O 3.73 1.18 3.98; O -0.86 3.85 4.08; O 1.07 -5.60 0.49; O 2.51 4.75 2.06; Ni -3.00 3.03 -3.88; Al 4.19 1.02 -3.86; O 4.06 -1.47 4.01; Ni -0.14 1.05 -5.81; Ni 2.79 5.03 -1.97; Ni -2.96 4.97 -1.94; Al 1.27 -0.99 -5.88; O -2.78 -4.72 2.69; O 0.71 -0.38 6.09; Al -1.59 -0.98 -5.86; O -1.98 0.05 6.02; Ni -0.16 -5.05 -3.84; Al -0.51 -6.44 0.18; Al 1.34 5.06 -3.85; Al 4.14 -3.08 -3.95; O 3.39 -5.28 1.72; Ni 2.72 1.02 -5.83; Al -1.59 5.08 -3.85; Ni -0.19 -3.01 -5.87; O 2.35 -2.45 5.71; Ni -2.99 1.04 -5.84; O -4.19 3.77 3.61; Al 1.32 3.06 -5.83; O 3.58 -4.05 4.01; Si 4.11 2.61 4.68; Si 3.74 -2.75 4.94; Al -1.56 3.07 -5.85; Ni 4.07 -5.14 -1.83; O -3.14 2.41 5.56; Si 2.17 -6.35 1.43; Si -2.36 6.35 1.28; O 2.84 2.99 5.59; Ni 2.68 -5.08 -3.95; Si -0.19 -4.99 4.88; Si -0.30 5.26 4.65; Si 3.81 5.13 2.94; Ni -3.01 -5.08 -3.90; Si 1.74 -1.43 6.79; Ni 2.72 -3.01 -5.93; O 0.18 6.29 3.49; O -3.70 5.91 2.04; Al 4.17 -0.99 -5.89; Ni -3.01 -3.03 -5.90; Si -2.53 1.42 6.69; Ni -0.21 -7.03 -2.04; Al 1.38 7.02 -1.65; O -1.45 -4.43 5.69; Si -4.29 -5.16 3.09; O 1.00 4.90 5.53; Al -1.57 7.12 -1.65; O -2.85 6.91 -0.21; O 1.41 -6.80 2.79; O -0.74 -6.32 4.11; Al 4.19 5.07 -3.82; O -3.67 -3.01 6.00; Ni -0.12 5.10 -5.80; Al 4.15 3.04 -5.85; O -0.88 -7.56 1.69; O -1.25 2.05 7.42; Si 1.98 4.04 6.47; Al 1.26 -5.04 -5.94; Ni 2.68 -7.10 -2.24; Ni -0.19 -0.97 -7.86; Al -1.59 -5.04 -5.92; O 1.07 -5.35 5.79; Ni -2.99 -7.04 -2.21; O -1.54 7.57 1.97; Al 1.29 1.06 -7.83; Si -0.05 -7.39 3.13; Ni -0.07 7.11 -3.77; Al -1.56 1.07 -7.85; Si -2.45 -3.75 6.74; O 3.00 -0.69 7.51; O -1.68 -2.57 7.52; O -3.22 -7.43 0.87; O 2.75 -7.64 0.72; O 3.42 6.18 4.10; Si -0.11 7.70 2.74; Ni 2.77 5.08 -5.80; O -1.51 5.87 5.51; O 2.69 7.76 -0.36; Al 1.20 -7.07 -4.04; O 0.92 -2.25 7.90; O 1.16 3.16 7.56; Ni -3.01 5.08 -5.83; Al -1.52 -7.09 -4.05; Al 4.18 7.08 -1.38; Ni 2.70 -0.97 -7.87; Al 4.13 -7.32 -0.34; Ni -0.07 3.10 -7.83; O 1.06 8.19 1.70; Ni 2.76 7.09 -3.73; Ni -2.97 -0.96 -7.92; Al 1.26 -3.01 -7.90; Ni -3.08 7.14 -3.62; Al -1.60 -2.99 -7.94; O -3.74 1.12 7.72; O -4.31 -6.58 3.81; Si -0.08 2.56 8.41; Al 4.15 -5.06 -5.95; Ni 2.73 3.08 -7.91; Si -0.53 -2.31 8.61; Al 4.15 1.06 -7.89; Ni -3.03 3.06 -7.88; Si -2.25 -8.62 1.24; Al 4.16 -7.10 -4.04; Si 2.08 8.94 0.65; Ni -0.09 9.05 -1.90; Al 1.34 7.11 -5.79; Al 1.41 -9.03 -1.66; Al -1.59 7.12 -5.76; Al -1.62 -9.00 -1.67; O 2.95 5.07 7.22; Ni -0.16 -7.05 -6.11; Ni -0.19 -5.02 -7.94; Si 3.95 0.09 8.54; Si 1.99 -6.41 6.60; Al 1.34 5.11 -7.81; Al 4.15 -2.99 -7.93; Al -1.59 5.11 -7.78; O -0.87 -0.96 9.42; O 0.44 1.46 9.46; O -0.10 -8.86 3.70; O -1.66 -9.48 0.05; O -2.91 -4.90 7.76; O -0.28 8.80 3.90; Ni 2.69 -7.06 -6.00; Si -2.45 6.67 6.56; O 2.51 -7.55 5.58; Si 3.83 7.62 4.68; O 3.33 -5.73 7.16; Ni -2.98 -7.09 -6.02; Ni 2.72 -5.04 -7.96; Ni -0.10 -9.15 -3.71; Ni -3.02 -5.03 -7.95; Ni -0.11 1.14 -9.81; Ni -2.95 9.21 -2.06; Al 1.23 -0.97 -9.76; Si 3.87 -7.84 4.73; Al 1.34 9.11 -3.80; O -0.72 3.83 9.21; Al -1.52 9.11 -3.85; O -3.14 5.68 7.64; O 1.30 9.96 -0.36; Al 4.18 7.13 -5.75; O 2.48 8.19 5.34; O -3.61 7.48 5.79; Al -1.52 -0.90 -9.98; Ni 4.20 -9.02 -2.15; O 0.32 6.14 8.14; O 3.01 0.75 9.72; O -4.20 8.63 3.55; Ni 2.62 -9.07 -3.97; O -3.60 -0.69 9.57; Al 4.19 5.10 -7.84; O -2.91 -9.60 2.36; O -0.47 -3.57 9.67; Ni 2.62 1.11 -9.93; Al -1.51 3.13 -9.73; Ni -2.88 -9.10 -3.97; O 3.27 9.70 1.47; Ni -0.16 -3.01 -9.95; Ni -2.92 1.09 -9.93; O -3.45 -8.06 5.70; O 3.55 -9.13 3.79; O 1.10 -6.91 7.84; Al 1.32 3.18 -9.95; Ni -0.10 7.13 -7.77; Al 4.12 -0.90 -9.81; O 3.59 -4.13 9.19; Al 1.41 0.45 10.60; Si 4.04 5.31 8.39; Ni 2.68 -2.95 -9.94; Al -1.98 -0.10 10.55; Al 4.09 9.21 -3.75; O -1.09 -8.02 7.10; O -1.54 7.80 7.30; Al 1.30 -7.06 -8.06; Ni -0.11 9.10 -5.84; Al -1.61 -7.06 -8.08; Ni -3.05 -2.91 -10.01; Al 0.48 5.18 9.54; Si -4.32 -5.36 8.42; Ni 2.79 7.14 -7.79; Al 1.26 -9.10 -5.96; O 4.21 3.99 9.30; Ni -0.20 5.15 -9.69; Al -1.52 -9.10 -5.95; Ni -3.05 7.16 -7.78; Si -0.28 -10.08 4.73; Al 1.24 -5.01 -9.88; Si -0.16 7.65 8.12; Al 4.13 3.09 -9.91; Ni 2.74 9.15 -5.85; Ni -3.01 9.14 -5.83; Al -1.61 -5.00 -9.96; Si -2.34 -8.88 6.53; Ni 0.04 -1.40 11.27; Si 4.21 -10.21 2.77; Si -0.19 -7.70 8.41; Si 1.95 9.22 6.46; Ni 2.85 5.14 -9.81; Ni -0.52 1.74 11.30; O 1.06 8.53 7.58; Al 4.16 -7.05 -8.04; O -1.69 -9.97 5.53; O 0.98 -9.97 5.73; Ni -2.99 5.11 -9.94; Al 4.16 -9.09 -5.95; Al 0.95 -3.87 10.98; Al -1.55 3.91 10.94; Ni 2.42 -1.89 11.38; Al -1.76 -3.93 11.01; O -1.15 -6.96 9.51; Al 4.12 -4.95 -9.95; Al 3.99 0.07 11.19; O 3.54 6.52 9.36; Ni -3.01 1.97 11.39; Ni -3.37 -2.06 11.29; Ni -0.13 -9.08 -8.04; Ni 1.08 3.88 11.44; Al -1.60 7.15 -9.68; Al 1.39 7.12 -9.75; Al 1.34 9.16 -7.92; Al 3.76 -3.89 10.92; Al -1.58 9.17 -7.88; O -4.06 -6.62 9.44; Ni -0.15 -7.04 -10.10; Al 3.89 3.89 11.03; Ni 2.74 -9.07 -8.01; Ni -3.01 -9.08 -8.00; Ni 2.78 -7.02 -10.16; O -3.05 -9.48 7.84; O -0.42 8.27 9.64; Ni -0.32 -6.03 11.20; Ni -3.10 -7.00 -10.23; Al 4.16 9.17 -7.95; Ni 2.29 5.93 11.15; O 0.46 -8.87 9.35; Al 4.17 7.15 -9.93; Ni 2.32 -5.99 11.24; O 3.23 -10.37 7.17; Ni -3.27 -5.84 11.19; Ni -2.95 5.94 11.34; Ni -0.13 7.08 -11.46; Ni -0.12 9.14 -9.90; O 3.35 -9.10 9.45; O -3.92 8.94 9.39; Al 1.29 -9.07 -10.05; Al -1.55 -9.08 -10.03; Al 1.12 -8.11 10.90; Al -1.81 -8.01 10.88; Al 1.01 8.01 10.99; Al -1.69 7.93 11.00; Al 3.99 7.78 10.57; Al 3.93 -7.88 10.62; Si 4.17 -10.09 8.45; Ni -3.04 9.18 -10.08; Ni 2.81 9.17 -10.17; Al 4.18 -9.05 -10.02; Ni -0.39 -10.04 10.98; Ni 2.54 -10.28 11.09; Ni -3.10 -10.14 11.09"}, "notes_on_the_results": {"doubts": ["A form that counts at the interface moves three or more of the host's atoms by over 0.6 Å in this narrow cell, so its energy may depend on the coverage. "]}, "run_times": ["relaxations with the learned potential PET-MAD, which propose the guest's sites, 4 runs (128 to 320 atoms): 260 to 2,491 s each on 16 vCPUs (AMD EPYC).", "r²SCAN relaxation, 9 runs (128 to 129 atoms): 140 to 654 s each on 8 vCPUs (AMD EPYC, Intel Xeon).", "r²SCAN single point, with a search for lower electronic states, in the DFT code, 4 runs (128 to 321 atoms): 41 to 668 s each on one H100.", "r²SCAN single point, with a search for lower electronic states, in the DFT code (129 atoms): 811 s on 16 vCPUs (Intel Xeon).", "PBEsol stresses of the perfect crystal, for its lattice, in the DFT code (2 atoms): 5 s on 16 vCPUs (AMD EPYC).", "PBEsol single point, with a search for lower electronic states, in the DFT code (129 atoms): 88 s on 16 vCPUs (AMD EPYC).", "PBEsol single point, with a search for lower electronic states, in the DFT code, 3 runs (128 to 320 atoms): 19 to 124 s each on one H200.", "RPBE stresses of the perfect crystal, for its lattice, in the DFT code (2 atoms): 7 s on 16 vCPUs (AMD EPYC).", "RPBE single point, with a search for lower electronic states, in the DFT code (129 atoms): 145 s on 16 vCPUs (AMD EPYC).", "RPBE single point, with a search for lower electronic states, in the DFT code, 4 runs (128 to 321 atoms): 23 to 161 s each on one H100.", "r²SCAN relaxation, 9 runs (320 to 321 atoms): 15 to 87 s each on one H200.", "r²SCAN relaxation, 7 runs (320 to 321 atoms): 250 to 1,074 s each on 16 vCPUs (AMD EPYC, Intel Xeon).", "r²SCAN single point, with a search for lower electronic states, in the DFT code, 6 runs (320 to 321 atoms): 87 to 514 s each on one H200.", "r²SCAN relaxation, 12 runs (320 to 321 atoms): 21 to 112 s each on one H100.", "r²SCAN single point, with a search for lower electronic states, in the DFT code (321 atoms): 1,873 s on 32 vCPUs (AMD EPYC).", "PBEsol single point, with a search for lower electronic states, in the DFT code, 3 runs (321 atoms): 58 to 133 s each on one H100.", "RPBE single point, with a search for lower electronic states, in the DFT code, 2 runs (320 atoms): 40 to 150 s each on one H200.", "r²SCAN relaxation, 2 runs (321 atoms): 1,017 to 1,461 s each on 32 vCPUs (Intel Xeon)."]}